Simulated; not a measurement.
{"formula": "C10H14Cl6Ga2S2", "space_group": "C2/c", "property": "relaxed structure and formation energy", "method": {"name": "r²SCAN+rVV10", "program": "dft", "known_error": "On molecular and organic crystals with hydrogen in our tests, none with a Hubbard U, it put 14 formation energies 0.1 eV per atom below their measured enthalpies, and made volumes 5% too small, on average. Its competing phases and elements may have used any of our builds. Put on one zero, their energies agreed within 0.13 meV per atom in nine of ten, but about one magnetic run in fifty ended in another state."}, "notes": ["The hull is built from a list of measured and predicted phases of these elements, in the same method. Most of those were relaxed by a learned potential and then loosely by DFT, which in a few left the potential's cell as it was.", "The formation energy leaves out zero-point energy, which matters with so much hydrogen.", "The cohesive energy is relative to free atoms, and not to free molecules.", "The groups are judged by their atoms' distances, and leave out bonds to metals.", "A label such as C1 counts that element's sites, in the structure's order.", "Our list of phases has no other structure of this formula, so none was compared.", "In a crystal of molecules, the gap in r²SCAN+rVV10 was typically 35 to 45% narrower than by G₀W₀ in our tests."], "structure": {"cell": {"a": 16.899, "b": 10.965, "c": 12.785, "beta": 126.6}, "sites": [["Ga", "8f", 0.1325, 0.2042, 0.2152], ["C", "8f", 0.031, 0.1826, 0.7303], ["C", "8f", 0.032, 0.4039, 0.7329], ["C", "8f", 0.0598, 0.069, 0.6953], ["C", "8f", 0.0626, 0.2937, 0.7143], ["C", "8f", 0.239, 0.4732, 0.0947], ["H", "8f", 0.0044, 0.0132, 0.8746], ["H", "8f", 0.0576, 0.4892, 0.7199], ["H", "8f", 0.0984, 0.0908, 0.6532], ["H", "8f", 0.1109, 0.2932, 0.6848], ["H", "8f", 0.1874, 0.4673, 0.5133], ["H", "8f", 0.224, 0.4699, 0.1665], ["H", "8f", 0.2365, 0.3822, 0.0585], ["S", "8f", 0.1397, 0.0348, 0.333], ["Cl", "8f", 0.0199, 0.2605, 0.406], ["Cl", "8f", 0.1784, 0.1389, 0.0987], ["Cl", "8f", 0.2343, 0.3363, 0.3579]], "relaxed_in": "r²SCAN+rVV10", "before_relaxation": {"source": "a measured one from the Crystallography Open Database", "space_group": "C2/c", "cell": {"a": 17.329, "b": 10.987, "c": 13.041, "beta": 127.54}, "sites": [["Ga", "8f", 0.1327, 0.2023, 0.2166], ["C", "8f", 0.0301, 0.1831, 0.7303], ["C", "8f", 0.0306, 0.404, 0.7332], ["C", "8f", 0.0578, 0.0693, 0.695], ["C", "8f", 0.0593, 0.294, 0.7137], ["C", "8f", 0.2421, 0.4677, 0.0941], ["H", "8f", 0.0023, 0.0244, 0.8719], ["H", "8f", 0.053, 0.4787, 0.7233], ["H", "8f", 0.0904, 0.093, 0.6567], ["H", "8f", 0.1003, 0.2947, 0.6883], ["H", "8f", 0.1926, 0.4845, 0.5179], ["H", "8f", 0.2285, 0.4684, 0.1568], ["H", "8f", 0.241, 0.3837, 0.068], ["S", "8f", 0.1389, 0.0333, 0.3328], ["Cl", "8f", 0.0178, 0.2568, 0.4042], ["Cl", "8f", 0.1777, 0.1355, 0.1042], ["Cl", "8f", 0.2329, 0.3344, 0.3577]]}}, "values": {"formation_energy_eV_per_atom": -0.415, "energy_above_hull_meV_per_atom": 39, "cohesive_energy_eV_per_atom": 4.24, "band_gap_eV": 4.16, "gap_is_direct": true, "least_direct_gap_eV": 4.16, "density_g_per_cm3": 1.92, "volume_Å3_per_atom": 13.99, "magnetic_order": "none", "covalent_groups_of_non_metals_per_formula_unit": {"C10H14S2": 1}, "dimensions_of_bonding": 0, "is_polar": false, "nearest_neighbours_Å": {"C–H": 1.08, "C–C": 1.39, "C–S": 1.8, "Ga–Cl": 2.16}, "neighbours": {"Ga": "3 Cl (2 at 2.16 and 1 at 2.17 Å) and 1 S at 2.35 Å [GaCl₃S tetrahedron, angles 106 to 115°]", "C1": "3 C (1 at 1.39, 1 at 1.41 and 1 at 1.50 Å)", "C2 and C4": "1 H at 1.08 Å and 2 C at 1.39 Å (C–C–C 120 to 121°)", "C3": "2 H at 1.09 Å (108° apart), 1 C at 1.50 Å and 1 S at 1.84 Å (C–C–S 114°)", "C5": "3 H at 1.09 Å and 1 S at 1.80 Å", "H1, H2, H3, H4, H5, H6 and H7": "1 C at 1.08 to 1.09 Å", "S": "2 C at 1.80 and 1.84 Å (103° apart) and 1 Ga at 2.35 Å", "Cl1, Cl2 and Cl3": "1 Ga at 2.16 to 2.17 Å"}, "lowest_mixture_of_other_formulas": [{"formula": "CH4", "space_group": "I-43m", "share_of_atoms": 0.515, "formation_energy_eV_per_atom": -0.258, "structure_is_from": "the Materials Project"}, {"formula": "GaCl3", "space_group": "P2_1/c", "share_of_atoms": 0.235, "formation_energy_eV_per_atom": -1.366, "structure_is_by_analogy": true}, {"formula": "C", "share_of_atoms": 0.191}, {"formula": "S", "share_of_atoms": 0.059}], "energy_above_that_mixture_meV_per_atom": 39}, "measured": ["Measured at 120 K: a = 17.329 Å, b = 10.987 Å, c = 13.041 Å and β = 127.54° (Gurnani et al., Dalton Transactions, 2008; COD 7004669). The relaxed volume is 3.4% smaller. In the measured cell, the relaxed fractional coordinates put every atom but H within 0.09 Å of its measured place, and every H within 0.22 Å. A measured place of H is often rough, above all where it was found with X-rays, which hardly see H and put it too near the atom that it is bonded to."], "notes_on_the_results": {"notes": ["DFT reaches this structure both by itself and after a learned potential has taken the relaxation's first steps. No distortion of lower symmetry was looked for, except any that an order of spins or orbitals brings, so the crystal may be unstable against one.", "The strongest bonds, judged by their lengths, form separate Ga₂C₁₀H₁₄S₂Cl₆ groups, and the shortest contact between those is H–Cl at 2.77 Å. Between atoms other than H it is S–Cl at 3.48 Å.", "The formation energy is relative to α-Ga, graphite, H₂ molecules, orthorhombic S₈ and Cl₂ molecules.", "The GaCl₃ in the mixture lies 5 meV per atom below a measured form, which is in space group C2/m (COD 8103997).", "No moments survive from a start with parallel spins.", "The band gap is direct, at Γ."]}, "run_times": {"relaxation_and_ground_state": ["The learned potential PET-MAD, first guess at the structure, which DFT may not use (68 atoms): 36 s on 4 vCPUs (AMD EPYC).", "r²SCAN+rVV10 single point, 2 runs (68 atoms, spin-polarised): 19 s (16 k-points) and 23 s (12 k-points) on 16 vCPUs (Intel Xeon).", "r²SCAN+rVV10 relaxation, 4 runs (68 atoms): from 14 s (45 k-points, 2 steps) to 42 s (12 k-points, 12 steps) on 16 vCPUs, summing to 97 s.", "r²SCAN+rVV10 single point with band energies, 2 runs (68 atoms, 16 k-points): 23 s (bands at 14 k-points) and 29 s (bands at 42 k-points) on 16 vCPUs (Intel Xeon).", "Together these used 53 vCPU-minutes."]}}